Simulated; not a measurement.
{"material": "HfO2 with Ti on 12.5% of the cation sites, as a (001) film at -2% biaxial strain", "wanted": "its permittivity, stiffness and piezoelectric constants", "series": ["HfO2 with n Ti on cation sites, in a cell of 32 formula units, as a (001) film at -2% strain: the number n changes", "Fluorite oxides with 4 Ti on cation sites, in a cell of 32 formula units, as a (001) film at -2% strain: the host changes", "HfO2 with 4 X on cation sites, in a cell of 32 formula units, as a (001) film at -2% strain: the element X changes", "HfO2 with 4 Ti on cation sites, in a cell of 32 formula units, as a (001) film: the strain changes"], "method": "Plane-wave PAW DFT in our DFT code, at 0 K, in a neutral periodic cell of 32 formula units, Hf28Ti4O64, with a smooth cutoff centred at 570 eV (510 in HSE06). Structures were searched with the learned potential PET-MAD, and relaxed on the forces of r²SCAN+rVV10. The cations are in one fixed quasi-random arrangement. The search for the tetragonal phase leans against forms in which Hf and Zr lose their eighth bond, so such a form can lie lower. The film is a bulk cell with no surfaces, whose plane is held at this strain from the same composition's stress-free polar phase (positive is tensile). It can stretch and shear out of that plane. The other phases are clamped to that plane, each in the lowest of the orientations that fit it best. One that wasn't found may last in an orientation that fits less well. Values in r²SCAN, PBEsol and LDA are each relaxed again in that functional, on its own lattice. Gaps are between the last filled and the first empty level on four k-points that include Γ, after a search for lower electronic states, and HSE06's are on the r²SCAN+rVV10 structures. Optical permittivities and Born charges are by perturbation theory, on k-points that our DFT code refines. The ions' harmonic response, the stiffness and the Berry phases are by finite differences on the k-point (¼, ¼, ¼).", "definitions": "Permittivities are relative and at fixed strain, stiffnesses are at fixed field, and piezoelectric constants are the proper ones. All are those of one domain, with no part from moving walls, hopping defects or a change of phase. Axes 1, 2 and 3 are x, y and z, which lie along or near each cell's a, b and c. In the polar phase a is the long axis, and c points along the polarisation as counted from the fluorite structure. The tetragonal phase has a cell like the fluorite's, and its fourfold axis is that of its largest shift, which is usually a. d33f is along the normal of the film, with the plane across it clamped. A mean is a third of the trace. Stiffnesses are the slopes of the stress in the strained state, and C13 is that of σ3. The effective polar frequency is that at which one vibration with all the Born charges' strength would give the ions' part of the permittivity. The shifts are means along axis 3, for a field or a strain along it, and linearity is tested only there. Coordinations are Hoppe's effective ones.", "known_errors": ["Mean errors of r²SCAN+rVV10 against measurements at room temperature, with marks that were set beforehand: monoclinic and polar fluorites' static permittivity, 17% on 4 values (mark 25%); bulk yttria-stabilised zirconia's static permittivity, 21% on 4 values (mark 20%) and 44% on 1 change with doping, which misses; doped tetragonal and cubic films' static permittivity, 41% on 6 values (mark 25%), which misses; yttria-stabilised zirconia's optical permittivity, 9% on 1 value (mark 10%).", "For HfO2 and its alloys alone, the sizes were off by these amounts: static permittivity −31 to +145% (8 values).", "For ZrO2 and its alloys alone, the sizes were off by these amounts: static permittivity −11 to +27% (6 values); optical permittivity +9% (1 value).", "Laboratories differ by up to about half on these permittivities. Stiffnesses, piezoelectric constants, strained films and uncompensated vacancies weren't checked against measurements.", "Against denser k-meshes, in one or two doped cells, the semilocal permittivities, stiffnesses and e33 moved by 0.2% at most, and the shears' e by under 2%, but the one k-point splits tetragonal HfO2's two equal principal values by up to 6%.", "In 16 polar cells VASP, along our DFT code's patterns of shifts, differed on average by 2.9% in the ions' part of ε33, 3.7% in e33 and 0.6% in C33.", "In 3 doped hafnias, the standard deviation between two or three quasi-random arrangements was 0 to 2% in the monoclinic phase's mean static permittivity, 1 to 5% in the polar one's, 18 to 39% in the tetragonal one's and 7 to 43% in e33.", "In 5 doped zirconias, the standard deviation between two or three quasi-random arrangements was 0 to 1% in the monoclinic phase's mean static permittivity, 1 to 10% in the polar one's, 2 to 7% in the tetragonal one's and 3 to 32% in e33."], "doubts": ["Some of these results are doubtful; see the notes after them."], "phases": {"polar orthorhombic (Pca2₁)": {"mean_static_permittivity": {"r²SCAN+rVV10": 22.5, "r²SCAN": 23.6, "PBEsol": 23.8, "LDA": 22.4}, "static_permittivity_normal_to_the_film": {"r²SCAN+rVV10": 23.5, "r²SCAN": 24.8, "PBEsol": 24.2, "LDA": 22.4}, "static_permittivity_11_22_33": {"r²SCAN+rVV10": [20.3, 23.8, 23.5], "r²SCAN": [21.1, 24.8, 24.8], "PBEsol": [21.7, 25.7, 24.2], "LDA": [20.3, 24.4, 22.4]}, "mean_optical_permittivity": {"r²SCAN+rVV10": 5.03, "r²SCAN": 5.01, "PBEsol": 5.47, "LDA": 5.5}, "e33_C_per_m2": {"r²SCAN+rVV10": -0.72, "r²SCAN": -0.69, "PBEsol": -0.64, "LDA": -0.79}, "e31_C_per_m2": {"r²SCAN+rVV10": -1.3, "r²SCAN": -1.74, "PBEsol": -1.22, "LDA": -0.92}, "e32_C_per_m2": {"r²SCAN+rVV10": -1.74, "r²SCAN": -1.81, "PBEsol": -1.64, "LDA": -1.56}, "e15_C_per_m2": {"r²SCAN+rVV10": -0.15, "r²SCAN": -0.24, "PBEsol": -0.13, "LDA": -0.05}, "e24_C_per_m2": {"r²SCAN+rVV10": 0.89, "r²SCAN": 0.88, "PBEsol": 0.95, "LDA": 0.96}, "d33f_pm_per_V": {"r²SCAN+rVV10": -1.67, "r²SCAN": -1.63, "PBEsol": -1.55, "LDA": -1.82}, "C11_C22_C33_GPa": {"r²SCAN+rVV10": [469, 422, 432], "r²SCAN": [439, 418, 428], "PBEsol": [448, 402, 413], "LDA": [488, 423, 434]}, "C23_C13_C12_GPa": {"r²SCAN+rVV10": [154, 138, 199], "r²SCAN": [149, 124, 182], "PBEsol": [150, 136, 192], "LDA": [161, 155, 215]}, "C44_C55_C66_GPa": {"r²SCAN+rVV10": [98, 106, 157], "r²SCAN": [96, 99, 150], "PBEsol": [89, 99, 147], "LDA": [95, 108, 158]}, "gap_eV": {"r²SCAN+rVV10": 3.34, "r²SCAN": 3.33, "PBEsol": 2.95, "LDA": 2.95, "HSE06": 4.62}, "lattice_constants_A": {"r²SCAN+rVV10": [5.108, 4.878, 5.079], "r²SCAN": [5.134, 4.89, 5.09], "PBEsol": [5.104, 4.878, 5.079], "LDA": [5.053, 4.838, 5.037]}, "what_explains_them_in_r²SCAN+rVV10": {"angles_deg": [90.2, 89.9, 90.0], "volume_per_cation_site_A3": 31.64, "density_g_per_cm3": 10.192, "by_element": {"Ti": {"coordination": 6.4, "bond_A": 2.019, "bader_charge_e": 2.36, "mean_born_charge_e": 5.19, "shift_against_O_pm_per_MV_per_cm": 0.83, "shift_against_O_pm_per_percent_of_strain": -0.53}, "Hf": {"coordination": 6.8, "bond_A": 2.111, "bader_charge_e": 2.72, "mean_born_charge_e": 5.26, "shift_against_O_pm_per_MV_per_cm": 0.69, "shift_against_O_pm_per_percent_of_strain": -0.72}, "O": {"coordination": 3.4, "bond_A": 2.095, "bader_charge_e": -1.34, "mean_born_charge_e": -2.63}}, "mean_stress_in_the_plane_GPa": -10.1, "anions'_mean_polar_shift_A": 0.304, "effective_polar_frequency_per_cm": 319, "ions'_part_of_the_permittivity_33": {"linear": 18.5, "between fields of ±1 MV/cm": 18.5}, "with_the_ions_clamped": {"e33_C_per_m2": 0.68, "C33_GPa": 468}, "ions'_part_of_e33_C_per_m2": {"linear": -1.4, "between strains of ±0.5%": -1.4}}}, "tetragonal (P4₂/nmc)": {"orientation": "It has its fourfold axis along the film's normal.", "mean_static_permittivity": {"r²SCAN+rVV10": 32.6, "PBEsol": 30.4, "LDA": 34.0}, "static_permittivity_normal_to_the_film": {"r²SCAN+rVV10": 18.7, "PBEsol": 20.0, "LDA": 19.8}, "static_permittivity's_principal_values": {"r²SCAN+rVV10": [18.6, 33.7, 45.5], "PBEsol": [19.8, 33.7, 37.8], "LDA": [19.6, 32.2, 50.1]}, "mean_optical_permittivity": {"r²SCAN+rVV10": 4.88, "PBEsol": 5.31, "LDA": 5.36}, "gap_eV": {"r²SCAN+rVV10": 3.7, "PBEsol": 3.25, "LDA": 3.22, "HSE06": 5.0}, "lattice_constants_A": {"r²SCAN+rVV10": [5.108, 4.878, 5.263], "PBEsol": [5.104, 4.878, 5.245], "LDA": [5.053, 4.838, 5.181]}, "share_of_Hf_and_Zr_with_eight_bonds_of_those_that_vacancies_allow": {"r²SCAN+rVV10": 0.32, "PBEsol": 0.29, "LDA": 0.39}, "no_value": {"r²SCAN": "It relaxed to a structure nearer to the Pbcn phase. It ended 0.07 Å rms from the pure Pbcn phase, with 0 atoms over 0.7 Å from its sites, and 0% of the way to the monoclinic phase."}, "what_explains_them_in_r²SCAN+rVV10": {"angles_deg": [87.8, 90.0, 90.0], "volume_per_cation_site_A3": 32.76, "density_g_per_cm3": 9.841, "by_element": {"Ti": {"coordination": 4.8, "bond_A": 1.906, "bader_charge_e": 2.34, "mean_born_charge_e": 5.23, "shift_against_O_pm_per_MV_per_cm": 0.5}, "Hf": {"coordination": 6.4, "bond_A": 2.111, "bader_charge_e": 2.73, "mean_born_charge_e": 5.27, "shift_against_O_pm_per_MV_per_cm": 0.54}, "O": {"coordination": 3.1, "bond_A": 2.081, "bader_charge_e": -1.34, "mean_born_charge_e": -2.63}}, "mean_stress_in_the_plane_GPa": -4.8, "anions'_mean_tetragonal_shift_along_a_b_c_A": [0.01, 0.02, 0.35], "effective_polar_frequency_per_cm": 250, "ions'_part_of_the_permittivity_33": {"linear": 14.1, "between fields of ±1 MV/cm": 14.1}}}, "monoclinic (P2₁/c)": {"orientation": "It has its long axis (when stress-free) along the film's normal and its twofold axis in the film's plane.", "mean_static_permittivity": {"r²SCAN+rVV10": 18.7, "r²SCAN": 19.2, "PBEsol": 19.5, "LDA": 18.6}, "static_permittivity_normal_to_the_film": {"r²SCAN+rVV10": 15.5, "r²SCAN": 15.9, "PBEsol": 16.1, "LDA": 15.3}, "static_permittivity's_principal_values": {"r²SCAN+rVV10": [14.9, 20.3, 21.0], "r²SCAN": [15.2, 20.9, 21.5], "PBEsol": [15.6, 21.1, 21.9], "LDA": [14.9, 20.0, 20.9]}, "mean_optical_permittivity": {"r²SCAN+rVV10": 4.88, "r²SCAN": 4.84, "PBEsol": 5.29, "LDA": 5.33}, "gap_eV": {"r²SCAN+rVV10": 3.46, "r²SCAN": 3.43, "PBEsol": 3.03, "LDA": 3.03, "HSE06": 4.72}, "lattice_constants_A": {"r²SCAN+rVV10": [5.108, 4.878, 5.296], "r²SCAN": [5.134, 4.89, 5.323], "PBEsol": [5.104, 4.878, 5.312], "LDA": [5.053, 4.838, 5.258]}, "what_explains_them_in_r²SCAN+rVV10": {"angles_deg": [98.0, 89.9, 90.0], "volume_per_cation_site_A3": 32.67, "density_g_per_cm3": 9.869, "by_element": {"Ti": {"coordination": 6.0, "bond_A": 2.003, "bader_charge_e": 2.35, "mean_born_charge_e": 5.15, "shift_against_O_pm_per_MV_per_cm": 0.53}, "Hf": {"coordination": 6.7, "bond_A": 2.104, "bader_charge_e": 2.71, "mean_born_charge_e": 5.2, "shift_against_O_pm_per_MV_per_cm": 0.4}, "O": {"coordination": 3.4, "bond_A": 2.09, "bader_charge_e": -1.33, "mean_born_charge_e": -2.6}}, "mean_stress_in_the_plane_GPa": -9.4, "effective_polar_frequency_per_cm": 354, "ions'_part_of_the_permittivity_33": {"linear": 10.9, "between fields of ±1 MV/cm": 10.9}}}}, "changes": {"from": "HfO2 with Ti on 12.5% of the cation sites, as a (001) film at 0% biaxial strain", "the polar phase's static permittivity normal to the film": {"r²SCAN+rVV10": -3.1, "r²SCAN": -4.4, "PBEsol": -3.3, "LDA": -1.7, "methods_agree_on_the_sign": "yes"}, "the polar phase's e33, in C/m²": {"r²SCAN+rVV10": 1.17, "r²SCAN": 1.43, "PBEsol": 1.17, "LDA": 0.81, "methods_agree_on_the_sign": "yes"}, "the polar phase's d33 with its plane clamped, in pm/V": {"r²SCAN+rVV10": 3.34, "r²SCAN": 4.17, "PBEsol": 3.48, "LDA": 2.25, "methods_agree_on_the_sign": "yes"}, "the monoclinic phase's static permittivity normal to the film, with its long axis (when stress-free) along the film's normal and its twofold axis in the film's plane": {"r²SCAN+rVV10": -0.5, "r²SCAN": -0.5, "PBEsol": -0.5, "LDA": -0.4, "methods_agree_on_the_sign": "yes"}}, "r²SCAN+rVV10_structure_of_the_polar_phase": {"cell_A": [[10.216, 0.0, 0.0], [0.0, 9.756, 0.0], [0.01, -0.041, 10.157]], "fractional_positions": {"Ti": "0.9813 0.9925 0.9995; 0.7684 0.4910 0.7507; 0.4808 0.4923 0.4993; 0.5177 0.2602 0.2550", "Hf": "0.9824 0.9908 0.4998; 0.0158 0.7607 0.7512; 0.0161 0.7604 0.2481; 0.9813 0.4884 0.9980; 0.9823 0.4906 0.5031; 0.0142 0.2589 0.7498; 0.0162 0.2605 0.2512; 0.7674 0.9890 0.7505; 0.7660 0.9940 0.2466; 0.7362 0.7583 0.9991; 0.7340 0.7560 0.4974; 0.7646 0.4881 0.2522; 0.7313 0.2594 0.0019; 0.7305 0.2653 0.5032; 0.4856 0.9910 0.9974; 0.4851 0.9917 0.4998; 0.5156 0.7542 0.7470; 0.5164 0.7588 0.2489; 0.4838 0.4863 0.0040; 0.5198 0.2640 0.7508; 0.2666 0.9901 0.7507; 0.2666 0.9922 0.2463; 0.2320 0.7606 0.0005; 0.2344 0.7592 0.4970; 0.2680 0.4897 0.7493; 0.2701 0.4870 0.2520; 0.2332 0.2569 0.9988; 0.2364 0.2618 0.4996", "O": "0.8703 0.8514 0.8749; 0.8806 0.8516 0.6235; 0.8678 0.8533 0.3727; 0.8840 0.8563 0.1205; 0.9318 0.5832 0.8116; 0.8125 0.5858 0.5715; 0.9351 0.5873 0.3192; 0.8137 0.5855 0.0694; 0.8649 0.3547 0.8724; 0.8781 0.3544 0.6278; 0.8692 0.3519 0.3764; 0.8800 0.3492 0.1246; 0.9374 0.0845 0.8212; 0.8135 0.0893 0.5687; 0.9340 0.0883 0.3166; 0.8182 0.0828 0.0593; 0.6196 0.8897 0.8717; 0.6307 0.8923 0.6221; 0.6193 0.9011 0.3718; 0.6325 0.8964 0.1221; 0.6894 0.6520 0.8078; 0.5597 0.6535 0.5566; 0.6870 0.6647 0.3130; 0.5647 0.6620 0.0646; 0.6230 0.3998 0.8774; 0.6336 0.4044 0.6310; 0.6123 0.4002 0.3810; 0.6273 0.3955 0.1312; 0.6840 0.1596 0.8210; 0.5659 0.1636 0.5696; 0.6821 0.1715 0.3111; 0.5639 0.1626 0.0729; 0.3691 0.8501 0.8728; 0.3817 0.8500 0.6226; 0.3703 0.8587 0.3724; 0.3816 0.8521 0.1232; 0.4361 0.5848 0.8185; 0.3174 0.5831 0.5612; 0.4366 0.5875 0.3234; 0.3143 0.5845 0.0686; 0.3700 0.3505 0.8764; 0.3860 0.3568 0.6225; 0.3752 0.3521 0.3764; 0.3837 0.3450 0.1307; 0.4378 0.0864 0.8143; 0.3146 0.0867 0.5644; 0.4392 0.0989 0.3111; 0.3127 0.0829 0.0604; 0.1155 0.9018 0.8797; 0.1305 0.8982 0.6255; 0.1197 0.8991 0.3743; 0.1286 0.8994 0.1240; 0.1852 0.6640 0.8151; 0.0660 0.6639 0.5655; 0.1875 0.6645 0.3125; 0.0632 0.6613 0.0643; 0.1191 0.3975 0.8745; 0.1312 0.3981 0.6254; 0.1205 0.3993 0.3757; 0.1301 0.3927 0.1242; 0.1876 0.1658 0.8117; 0.0635 0.1653 0.5639; 0.1869 0.1655 0.3133; 0.0605 0.1520 0.0605"}}, "notes_on_the_results": {"doubts": ["In every method the tetragonal cell has distorted with the cell's own period, and only 29 to 39% of the Hf and Zr that could have eight bonds keep them. That can halve its permittivity."]}, "run_times": ["one phase's search with PET-MAD, and its r²SCAN+rVV10 relaxations in our DFT code, 6 runs (96 atoms): 248 to 1,332 s each on 4 vCPUs (AMD EPYC).", "one phase's r²SCAN+rVV10 relaxations in our DFT code as a clamped film, with starts and steps from PET-MAD, 3 runs (96 atoms): 157 to 391 s each on 8 vCPUs (Intel Xeon).", "r²SCAN+rVV10 relaxations and responses to fields and strains, for 3 phases, in our DFT code (96 atoms): 9,025 s on 16 vCPUs (Intel Xeon).", "the phases relaxed again in r²SCAN, in our DFT code, with steps from PET-MAD (96 atoms): 1,037 s on 8 vCPUs (Intel Xeon).", "r²SCAN relaxations and responses to fields and strains, for 2 phases, in our DFT code (96 atoms): 1,153 s on 16 vCPUs (AMD EPYC).", "the phases relaxed again in PBEsol, in our DFT code, with steps from PET-MAD (96 atoms): 548 s on 8 vCPUs (Intel Xeon).", "PBEsol relaxations and responses to fields and strains, for 3 phases, in our DFT code (96 atoms): 3,391 s on 16 vCPUs (Intel Xeon).", "the phases relaxed again in LDA, in our DFT code, with steps from PET-MAD (96 atoms): 164 s on 8 vCPUs (Intel Xeon).", "LDA relaxations and responses to fields and strains, for 3 phases, in our DFT code (96 atoms): 1,643 s on 16 vCPUs (AMD EPYC).", "HSE06 single points in our DFT code, with a search for lower electronic states (96 atoms): 30 s on one H100."]}